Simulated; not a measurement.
{"formula": "Ca10VO4(PO4)5F2", "space_group": "Pm", "property": "spin–orbit splittings at the band edges", "method": {"name": "r²SCAN with spin–orbit coupling", "program": "dft", "known_error": "In our tests on 11 semiconductors with no atom heavier than tellurium, r²SCAN's split-off energies were typically 5% under the measured ones (in Carrier and Wei, arXiv:cond-mat/0403409), while its gaps are usually too narrow, and its spin splittings have had only one test against measurement (Sakano et al., arXiv:1205.3005)."}, "notes": ["The bands, and so the gap, were made self-consistent with spin–orbit coupling, with no atom moved.", "Coordinates of k are in the reciprocal axes of the conventional cell.", "The remaining notes are on the crystal's structure and ground state.", "In our tests on thirteen oxides of pentavalent V, the gap in r²SCAN was from 13% narrower than the measured one to 30% wider, and more often wider."], "structure": {"cell": {"a": 9.405, "b": 6.882, "c": 9.417, "beta": 119.63}, "sites": [["Ca", "1a", 0, 0, 0], ["Ca", "1a", 0.2407, 0, 0.5007], ["Ca", "1a", 0.4841, 0, 0.2568], ["Ca", "1b", 0.242, 0.5, 0.0059], ["Ca", "1b", 0.485, 0.5, 0.4987], ["Ca", "1b", 1.002, 0.5, 0.2528], ["Ca", "2c", 0.5713, 0.2522, 0.9161], ["Ca", "2c", 0.9087, 0.2496, 0.5907], ["V", "1a", 0.8439, 0, 0.2226], ["P", "1a", 0.2688, 0, 0.8864], ["P", "1a", 0.6107, 0, 0.6529], ["P", "1b", 0.2123, 0.5, 0.6206], ["P", "1b", 0.6411, 0.5, 0.2822], ["P", "1b", 0.8684, 0.5, 0.8489], ["O", "1a", 0.0824, 0, 0.7736], ["O", "1a", 0.3596, 0, 0.7871], ["O", "1a", 0.6346, 0, 0.1188], ["O", "1a", 0.7068, 0, 0.8419], ["O", "1a", 0.7267, 0, 0.582], ["O", "1a", 0.929, 0, 0.4301], ["O", "1b", 0.1179, 0.5, 0.7163], ["O", "1b", 0.3977, 0.5, 0.7386], ["O", "1b", 0.5701, 0.5, 0.0957], ["O", "1b", 0.7507, 0.5, 0.9174], ["O", "1b", 0.7723, 0.5, 0.6597], ["O", "1b", 0.8306, 0.5, 0.3735], ["O", "2c", 0.1599, 0.3204, 0.5087], ["O", "2c", 0.3223, 0.1804, 0.9976], ["O", "2c", 0.4986, 0.1801, 0.5962], ["O", "2c", 0.5842, 0.3194, 0.3376], ["O", "2c", 0.9058, 0.1939, 0.1572], ["O", "2c", 0.9807, 0.3203, 0.9037], ["F", "1a", 0.2384, 0, 0.2539], ["F", "1b", 0.2446, 0.5, 0.2509]], "relaxed_in": "r²SCAN", "starting_structure": "a calculated one from the Materials Project"}, "values": {"r²SCAN_gap_without_the_coupling_eV": 4.29, "r²SCAN_gap_with_the_coupling_eV": 4.29, "valence_top_at": "near k = (0.25, 0, 0.08)", "conduction_bottom_at": "near k = (0, 0.33, 0)", "valence_spin_splitting_meV": 2, "conduction_spin_splitting_meV": 3}, "ground_state": {"method": "r²SCAN", "program": "dft", "energy_above_hull_meV_per_atom": 2, "magnetic_order": "none"}, "notes_on_the_results": {"notes": ["Without the coupling, neither edge is a threefold level that lies clear of the other bands, so no split-off energy is given.", "Spins at the valence edge: the band's two branches lie 1.8 meV apart. The edge lies 0.170 Å⁻¹ from the zone-boundary point k = (0.5, 0, 0), where time reversal makes them meet, and 18 meV higher than the band there. That is more than the splitting, so the edge has been moved by something else, and no linear coefficient describes it.", "Spins at the conduction edge: the band's two branches lie 2.7 meV apart. The edge lies 0.152 Å⁻¹ from the zone-boundary point k = (0, 0.5, 0), where time reversal makes them meet, and 5.2 meV lower than the band there. That is more than the splitting, so the edge has been moved by something else, and no linear coefficient describes it."]}, "run_times": {"this_property": ["r²SCAN+SOC single point with band energies (42 atoms, 24 k-points, with a search for the band edges over many further k-points): 4.0 min on 16 vCPUs (AMD EPYC)."]}}